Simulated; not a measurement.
{"formula": "YbFe6Ge6", "space_group": "P6/mmm", "property": "orbital make-up of the electronic states", "method": {"name": "r²SCAN, with Löwdin's projections of the states", "program": "our DFT code", "known_error": "In our tests on 61 crystals, our DFT code and VASP agreed within 0.05 eV on a centre and 1 point on a share nine times in ten, but another choice of orbitals often changes a share by 10 to 60% of itself, and typically moves a centre by 0.1 eV, or by 0.3 for an early metal's d and 0.7 for a metal's p."}, "notes": ["Our DFT code projects the states on free atoms' orbitals, made orthogonal by Löwdin's method, and our own script averages over energy, so counts and shares are approximate.", "A shell's centre is the mean energy of the middle 80% of its filled states, over all its element's atoms, and its marks are the means around their 10% and 90% points. Its count includes its share of the bonds, so a formally empty shell has one too.", "Energies are from the Fermi level, and states are counted down to −12 eV, or −17 for Yb 5d, Ge 4s and Ge 4p. A shell may have gaps between its marks, so its centre is a mean and needn't be a level. Weight in a distant band can pull a mark far out, and the centre too.", "Densities of states are of both spins, and are converged to about 5%, except beside narrow peaks and in dips. Those at the Fermi level are averaged over about 0.1 eV, so beside a steep edge they take in its tail.", "The rest of the states lies in shells that aren't named, such as most elements' outer s, or in no orbital, as between the atoms. Most metals' empty p shells aren't projected on, so their neighbours' counts and shares take in part of that weight.", "The d shell of Yb is wide enough to take in part of the neighbours' states, so its weight in the filled states and at the Fermi level can be too high.", "These states are calculated without spin–orbit coupling, which would split Yb 4f.", "The remaining notes are on the crystal's structure and ground state.", "r²SCAN binds trivalent Yb too weakly, by about 0.6 eV for each Yb atom beyond its usual error, and divalent YbCl₂ by 0.4, in our tests against measurement. It also puts Yb's filled 4f levels too high, which narrows the gap of a compound of divalent Yb or closes it.", "r²SCAN can give a metal moments that are too large, or that the real one lacks, and can choose the wrong order."], "values": {"filled_shells": {"Yb 5d": {"electrons_per_atom": 2.6, "centre_eV": -4.52, "lower_mark_eV": -10.4, "upper_mark_eV": -0.8}, "Yb 4f": {"electrons_per_atom": 13.6, "centre_eV": -0.43, "lower_mark_eV": -0.5, "upper_mark_eV": -0.3}, "Fe 3d": {"electrons_per_atom": 6.8, "centre_eV": -2.86, "lower_mark_eV": -4.9, "upper_mark_eV": -1.0}, "Ge 4s": {"electrons_per_atom": 1.4, "centre_eV": -9.22, "lower_mark_eV": -11.8, "upper_mark_eV": -4.2}, "Ge 4p": {"electrons_per_atom": 2.9, "centre_eV": -3.94, "lower_mark_eV": -8.1, "upper_mark_eV": -1.2}}, "states_at_the_fermi_level_per_eV_per_atom": 0.26, "mean_states_per_eV_per_atom_in_ranges_from_the_fermi_level": {"−1.5 to 0 eV": 1.28, "−0.3 to 0 eV": 0.46, "0 to 0.3 eV": 0.31, "0 to 1.5 eV": 0.71}, "shares_at_the_fermi_level_percent": {"Fe 3d": 58, "Ge 4p": 16, "Yb 4f": 11, "Yb 5d": 6, "Ge 4s": 3, "the rest": 4}, "states_at_the_fermi_level_per_eV_per_atom_of_its_element": {"Yb 5d": 0.2, "Yb 4f": 0.38, "Fe 3d": 0.32, "Ge 4s": 0.018, "Ge 4p": 0.091}}, "structure": {"cell": {"a": 5.109, "c": 8.147}, "sites": [["Yb", "1a", 0, 0, 0], ["Fe", "6i", 0.5, 0, 0.2502], ["Ge", "2c", "1/3", "2/3", 0], ["Ge", "2d", "1/3", "2/3", 0.5], ["Ge", "2e", 0, 0, 0.3455]], "relaxed_in": "r²SCAN", "starting_structure": "a calculated one from the Materials Project"}, "ground_state": {"method": "r²SCAN", "program": "our DFT code", "energy_above_hull_meV_per_atom": 0, "magnetic_order": "antiferromagnetic"}, "notes_on_the_results": {"notes": ["Within 1.5 eV of the Fermi level the density of states, per eV and atom and averaged over about 0.1 eV, is highest (4.81) at −0.45 eV. It stays above half of that from −0.53 to −0.33 eV. Within 1.5 eV of the Fermi level it is lowest (0.25) at +0.05 eV.", "The remaining notes are on the crystal's structure and ground state.", "Spin–orbit coupling takes the ground state's density of states at the Fermi level from 0.26 to 0.33 per eV per atom."]}, "run_times": {"this_property": ["Our DFT code, r²SCAN single point with density of states (13 atoms, 320 k-points, 1,800-point k-mesh for the density of states, spin-polarised): 89 s on 16 vCPUs (AMD EPYC)."]}}